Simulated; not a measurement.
{"formula": "Zn2In2S5", "space_group": "R3m", "property": "orbital make-up of the electronic states", "method": {"name": "r²SCAN+rVV10, with Löwdin's projections of the states", "program": "our DFT code", "known_error": "In our tests on 61 crystals, our DFT code and VASP agreed within 0.05 eV on a centre and 1 point on a share nine times in ten, but another choice of orbitals often changes a share by 10 to 60% of itself, and typically moves a centre by 0.1 eV, or by 0.3 for an early metal's d and 0.7 for a metal's p."}, "notes": ["Our DFT code projects the states on free atoms' orbitals, made orthogonal by Löwdin's method, and our own script averages over energy, so counts and shares are approximate.", "A shell's centre is the mean energy of the middle 80% of its filled states, over all its element's atoms, and its marks are the means around their 10% and 90% points. Its count includes its share of the bonds, so a formally empty shell has one too.", "In our tests against measurement (in arXiv:1505.05245 and arXiv:2007.11150), r²SCAN put the d states of Zn and Cd 1.6 to 3.2 eV too high.", "Energies are from the valence-band top, and states are counted down to −17 eV. A shell may have gaps between its marks, so its centre is a mean and needn't be a level. Weight in a distant band can pull a mark far out, and the centre too.", "The shares of the highest filled and the lowest empty state are means over any states that are degenerate with them. Those within 0.3 eV can differ, since a flatter band nearby can outweigh that state.", "The rest of the states lies in shells that aren't named, such as most elements' outer s, or in no orbital, as between the atoms. Most metals' empty p shells aren't projected on, so their neighbours' counts and shares take in part of that weight.", "These states are calculated without spin–orbit coupling, which would split In 5p."], "caution": "The crystal's structure or ground state is in some doubt; see the notes after the results.", "values": {"filled_shells": {"Zn 3d": {"electrons_per_atom": 10.0, "centre_eV": -6.85, "lower_mark_eV": -8.1, "upper_mark_eV": -5.4}, "In 5s": {"electrons_per_atom": 0.9, "centre_eV": -7.47, "lower_mark_eV": -14.3, "upper_mark_eV": -4.5}, "In 5p": {"electrons_per_atom": 1.5, "centre_eV": null, "lower_mark_eV": null, "upper_mark_eV": -2.6}, "S 3p": {"electrons_per_atom": 4.9, "centre_eV": -3.49, "lower_mark_eV": -6.6, "upper_mark_eV": -1.0}}, "shares_within_0.3_eV_of_the_valence_band_top_percent": {"S 3p": 87, "Zn 3d": 9, "the rest": 4}, "shares_within_0.3_eV_of_the_conduction_band_bottom_percent": {"S 3p": 36, "In 5s": 35, "In 5p": 2, "the rest": 27}, "shares_of_the_highest_filled_state_percent": {"S 3p": 88, "Zn 3d": 9, "the rest": 3}, "shares_of_the_lowest_empty_state_percent": {"In 5s": 38, "S 3p": 27, "the rest": 34}}, "structure": {"cell": {"a": 3.864, "c": 45.492}, "sites": [["Zn", "3a", 0, 0, 0], ["Zn", "3a", 0, 0, 0.1691], ["In", "3a", 0, 0, 0.407], ["In", "3a", 0, 0, 0.585], ["S", "3a", 0, 0, 0.0961], ["S", "3a", 0, 0, 0.2233], ["S", "3a", 0, 0, 0.3522], ["S", "3a", 0, 0, 0.4886], ["S", "3a", 0, 0, 0.951]], "relaxed_in": "r²SCAN+rVV10", "starting_structure": "a calculated one from the Materials Project"}, "ground_state": {"method": "r²SCAN+rVV10", "program": "our DFT code", "energy_above_hull_meV_per_atom": 86, "magnetic_order": "none"}, "notes_on_the_results": {"notes": ["Part of In 5p lies far down, among the s bands, which pull its lower mark down to −14.2 eV, and can pull its centre too, which comes out at −7.14 eV, so neither is given as a value.", "The remaining notes are on the crystal's structure and ground state.", "In r²SCAN+rVV10, a gap as narrow as this crystal's is often half the real one, or less."]}, "run_times": {"this_property": ["Our DFT code, r²SCAN+rVV10 single point with density of states (9 atoms, 9×9×9 k-mesh, 17×17×17 k-mesh for the density of states): 46 s on 16 vCPUs (AMD EPYC)."]}}